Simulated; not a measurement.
{"formula": "MnTi4S8", "space_group": "C2/m", "property": "orbital make-up of the electronic states", "method": {"name": "r²SCAN, with Löwdin's projections of the states", "program": "our DFT code", "known_error": "In our tests on 61 crystals, our DFT code and VASP agreed within 0.05 eV on a centre and 1 point on a share nine times in ten, but another choice of orbitals often changes a share by 10 to 60% of itself, and typically moves a centre by 0.1 eV, or by 0.3 for an early metal's d and 0.7 for a metal's p."}, "notes": ["Our DFT code projects the states on free atoms' orbitals, made orthogonal by Löwdin's method, and our own script averages over energy, so counts and shares are approximate.", "A shell's centre is the mean energy of the middle 80% of its filled states, over all its element's atoms, and its marks are the means around their 10% and 90% points. Its count includes its share of the bonds, so a formally empty shell has one too.", "Energies are from the Fermi level, and states are counted down to −12 eV, or −17 for Ti 3d and S 3p. A shell may have gaps between its marks, so its centre is a mean and needn't be a level. Weight in a distant band can pull a mark far out, and the centre too.", "Densities of states are of both spins, and are converged to about 5%, except beside narrow peaks and in dips. Those at the Fermi level are averaged over about 0.1 eV, so beside a steep edge they take in its tail.", "The rest of the states lies in shells that aren't named, such as most elements' outer s, or in no orbital, as between the atoms. Most metals' empty p shells aren't projected on, so their neighbours' counts and shares take in part of that weight.", "The remaining notes are on the crystal's structure and ground state.", "Without a U, r²SCAN can turn an insulating sulfide or selenide with moments into a metal, as r²SCAN did GaV₄S₈ in our tests, though most such metals had no gap in HSE06 either.", "r²SCAN can give a metal moments that are too large, or that the real one lacks, and can choose the wrong order."], "caution": "The crystal's structure or ground state is in some doubt; see the notes after the results.", "values": {"filled_shells": {"Mn 3d": {"electrons_per_atom": 5.3, "centre_eV": -3.54, "lower_mark_eV": -5.2, "upper_mark_eV": -1.6}, "Ti 3d": {"electrons_per_atom": 2.7, "centre_eV": -3.49, "lower_mark_eV": null, "upper_mark_eV": -0.5}, "S 3p": {"electrons_per_atom": 4.7, "centre_eV": -3.78, "lower_mark_eV": -5.6, "upper_mark_eV": -1.9}}, "states_at_the_fermi_level_per_eV_per_atom": 0.3, "mean_states_per_eV_per_atom_in_ranges_from_the_fermi_level": {"−1.5 to 0 eV": 0.21, "−0.3 to 0 eV": 0.31, "0 to 0.3 eV": 0.51, "0 to 1.5 eV": 0.89}, "shares_at_the_fermi_level_percent": {"Ti 3d": 79, "S 3p": 13, "Mn 3d": 3, "the rest": 5}, "states_at_the_fermi_level_per_eV_per_atom_of_its_element": {"Mn 3d": 0.11, "Ti 3d": 0.77, "S 3p": 0.066}}, "structure": {"cell": {"a": 12.739, "b": 6.861, "c": 11.896, "beta": 108.04}, "sites": [["Mn", "2a", 0, 0, 0], ["Mn", "2d", 0, 0.5, 0.5], ["Ti", "4e", 0.25, 0.25, 0], ["Ti", "4f", 0.25, 0.25, 0.5], ["Ti", "4i", 0.2494, 0, 0.741], ["Ti", "4i", 0.2504, 0, 0.2495], ["S", "4i", 0.1326, 0, 0.8776], ["S", "4i", 0.1352, 0, 0.378], ["S", "4i", 0.3655, 0, 0.1214], ["S", "4i", 0.371, 0, 0.6234], ["S", "8j", 0.1299, 0.2497, 0.6271], ["S", "8j", 0.132, 0.2498, 0.128]], "relaxed_in": "r²SCAN", "starting_structure": "a calculated one from the Alexandria database"}, "ground_state": {"method": "r²SCAN", "program": "our DFT code", "energy_above_hull_meV_per_atom": 27, "magnetic_order": "ferrimagnetic", "kind_of_order_is_decided_in_this_method": false}, "notes_on_the_results": {"notes": ["Part of Ti 3d lies far down, among the s bands, which pull its lower mark down to −8.3 eV, so that isn't given as a value.", "Within 1.5 eV of the Fermi level the density of states, per eV and atom and averaged over about 0.1 eV, is highest (1.43) at the upper end of that range. Within 1.5 eV of the Fermi level it is lowest (0.019) at −0.75 eV.", "The remaining notes are on the crystal's structure and ground state.", "The crystal's relaxation began in space group R-3m with 13 atoms in the primitive cell, and didn't keep that symmetry.", "The crystal lies 27 meV per atom above another structure of this formula, one built by analogy with a form of FeTi₄S₈, in space group C2/m too but with its atoms arranged differently.", "The magnetic order is undecided, since the runs disagree on how the lowest states rank.", "Against the structure on which the magnetic orders were first compared, the lowest one's relaxation shifts atoms by up to 0.11 Å."]}, "run_times": {"this_property": ["Our DFT code, r²SCAN single point with density of states (26 atoms, 144 k-points, 726-point k-mesh for the density of states, spin-polarised): 3.0 min on 16 vCPUs (AMD EPYC)."]}}